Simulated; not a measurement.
{"material": "amorphous SiO₂/largely crystalline HfO₂ with an oxide layer of 50% La and 50% Li", "family": "dipole layers between amorphous silica and largely crystalline hafnia", "design": {"dopant": "La", "codopant": "Li", "share": 50}, "added_cations_1e14_per_cm2": {"La": 3.63, "Li": 3.63}, "method": "Learned potentials made this structure. NEP89 quenched the two films, and PET-MAD relaxed them, and then, with every mass set to 25 u, melted the middle of the stack at 5000 K, held it at 3200 K for 4.5 ps, cooled it to 1400 K in 9 ps and then to 100 K, and relaxed it. r²SCAN at 500 eV (PAW, Γ point, dipole correction) then relaxed it for up to 12 steps, towards 0.12 eV/Å. Atoms tagged 0 stayed where the potentials put them, and those tagged 2 moved as one body. The undoped stacks' and crystalline oxides' values were calculated beforehand in the DFT code, with the same PAW files. A threshold shift is the vacuum step of a blank, which is the same stack with a layer of HfO₂, less this stack's.", "check_against_measurements": "This method missed its check: for six elements, differences between mean shifts were 0.32 V off, where 0.25 was allowed and predicting no change gives 0.44. That supports a large change's direction, and not its size. The other quantities are unchecked. No measured shift was compared for Li.", "limits": "There is no silicon channel, gate metal or fixed charge, and the layer was put at the interface by hand. The potentials have no explicit long-range electrostatics. PET-MAD's energies favour large dipoles more than r²SCAN's do, so it probably exaggerates differences between layers. The slab's free faces can set its gap. The melt's height is fixed by an assumed volume for each oxide, which the added thickness mostly repeats.", "note": "This is one small glass. Its step scatters from glass to glass by 0.6 to 1.2 V, depending on the layer, so only the mean of many is a prediction. A state's shares are as the DFT code divides it among the atoms, and another division would give other shares.", "zero_of_the_shifts": "The blank only adds HfO₂ to HfO₂, which should shift nothing, yet its vacuum step lies 0.26 ± 0.05 V from that of the stack with no layer, for an unknown cause. So the zero of these shifts is unsure by about that much, and those from the blank were mostly more negative than the measured ones.", "threshold_shift_of_all_cells_V": {"mean": -0.989, "standard_error": 0.079, "cells": 128, "mean_from_the_stack_with_no_layer": -0.724}, "r2SCAN": {"vacuum_step_hafnia_less_silica_eV": -0.721, "slab_gap_eV": 3.793, "highest_filled_state_shares": {"O": 0.95, "Si": 0.0, "Hf": 0.05, "La": 0.0, "Li": 0.0}, "lowest_empty_state_shares": {"O": 0.44, "Si": 0.0, "Hf": 0.53, "La": 0.02, "Li": 0.0}, "threshold_shift_V": -1.109, "largest_force_left_eV_per_angstrom": 0.088, "dopants": {"La": {"effective_coordination_number": 5.13, "oxygen_bond_angstrom": 2.43, "share_of_its_oxygens_on_Si": 0.5, "share_of_its_oxygens_on_Hf": 0.72}, "Li": {"effective_coordination_number": 3.13, "oxygen_bond_angstrom": 1.951, "share_of_its_oxygens_on_Si": 0.69, "share_of_its_oxygens_on_Hf": 0.54}}, "Si_O_Si_bridges": 42, "oxygens_on_one_Si": 12, "O_O_bonds": 0}, "structure_from_the_learned_potentials": {"cell_angstrom": [10.5, 10.5, 29.0], "elements": "O O Si O O Si O O O O Si Si O Si O O Si Si Si O Si O O O Si Si O O O O Si Si O O O O Si O O O O O Si O Si Si O Si O O O O Si O O O O O O O O Si O Si Si Si O O Si O O O O O Hf O O O O O O Hf Hf Hf Hf O Hf Hf O O O O O O O Hf O Hf O O O O O O Hf O Hf Hf O O Hf O Hf O O O O O Hf Hf Hf O O Hf O O O Hf O O O Hf Hf O O Hf O O O O Hf Hf O O O La La Li O La O Li O O Li Li O La O O", "tags": "1001110011011110011100101001010001101000000101000011000101100111111101012112212121111221111122222121122112221122212211111111222211122122121122221111111111111111", "positions_angstrom": [[9.792, 6.57, 11.783], [4.109, 6.675, 7.616], [1.584, 4.051, 8.139], [9.236, 9.19, 12.216], [7.593, 5.365, 11.209], [2.033, 3.062, 10.824], [2.352, 7.379, 5.862], [8.678, 5.124, 7.756], [3.27, 2.165, 10.196], [8.836, 1.284, 11.594], [1.629, 8.667, 6.583], [8.834, 5.366, 12.249], [0.797, 8.023, 13.368], [1.978, 8.747, 9.751], [6.807, 10.34, 12.335], [1.655, 8.47, 8.209], [7.398, 9.168, 8.672], [7.415, 10.429, 16.307], [8.242, 10.262, 11.558], [8.458, 3.334, 15.3], [3.836, 0.393, 6.441], [2.869, 3.189, 7.671], [5.564, 6.975, 11.19], [0.127, 3.354, 7.975], [4.185, 7.722, 11.525], [7.943, 5.652, 6.392], [7.91, 9.407, 5.572], [0.742, 8.383, 10.691], [6.96, 10.434, 7.752], [3.35, 7.972, 10.169], [5.672, 6.67, 8.035], [6.789, 10.482, 6.131], [5.194, 10.15, 5.891], [2.334, 10.316, 9.915], [4.634, 1.37, 12.576], [5.534, 3.272, 6.797], [10.407, 8.053, 12.05], [0.074, 8.82, 6.095], [6.182, 8.06, 8.731], [6.534, 6.389, 6.704], [7.602, 4.289, 5.52], [2.514, 9.981, 6.189], [3.943, 3.288, 6.441], [5.012, 0.215, 10.313], [9.007, 8.393, 6.298], [5.258, 0.066, 11.918], [3.984, 0.674, 8.046], [2.973, 6.073, 6.61], [8.116, 2.613, 7.422], [3.692, 1.853, 5.687], [0.63, 2.23, 10.843], [1.808, 4.271, 9.758], [9.042, 3.619, 8.27], [3.614, 4.779, 5.787], [7.008, 1.477, 5.486], [3.266, 7.05, 12.645], [8.846, 6.849, 5.745], [2.477, 3.383, 12.341], [8.823, 3.253, 9.821], [8.65, 8.45, 7.896], [5.913, 5.393, 9.004], [3.626, 0.701, 9.59], [9.601, 3.884, 12.18], [9.588, 2.635, 11.106], [7.92, 4.85, 15.166], [6.056, 5.48, 10.685], [8.548, 5.566, 13.817], [5.168, 4.434, 11.485], [7.038, 2.917, 6.256], [7.891, 9.738, 10.075], [1.665, 5.462, 7.361], [6.321, 5.178, 15.014], [0.41, 5.98, 23.507], [8.768, 7.997, 18.099], [5.577, 4.099, 19.248], [8.05, 7.721, 21.498], [5.33, 0.726, 21.693], [8.858, 10.416, 15.586], [8.094, 2.47, 23.453], [1.731, 4.933, 15.146], [0.404, 2.48, 23.512], [4.694, 1.857, 16.365], [2.621, 8.116, 19.324], [2.817, 1.541, 13.754], [9.866, 6.169, 18.02], [0.403, 9.483, 23.514], [6.802, 4.221, 23.08], [7.538, 7.507, 19.53], [10.457, 1.77, 16.903], [3.915, 9.567, 19.946], [1.622, 9.778, 18.749], [1.284, 6.412, 19.329], [8.05, 4.219, 21.495], [8.094, 9.466, 23.459], [5.329, 4.226, 21.69], [1.552, 7.731, 23.084], [0.08, 0.728, 21.696], [2.889, 1.005, 19.132], [2.8, 7.737, 21.498], [7.03, 2.633, 19.498], [3.799, 0.281, 14.964], [8.05, 0.718, 21.5], [5.329, 7.729, 21.692], [4.343, 2.465, 19.9], [6.294, 0.688, 19.422], [0.077, 7.731, 21.698], [4.214, 2.476, 21.979], [6.8, 7.721, 23.083], [3.985, 6.768, 15.186], [4.004, 5.473, 19.841], [1.55, 0.731, 23.088], [8.099, 5.965, 23.453], [9.465, 2.475, 21.982], [4.821, 0.68, 18.106], [5.653, 2.474, 23.507], [2.846, 9.482, 23.458], [3.58, 7.42, 17.784], [2.007, 10.426, 12.962], [1.437, 3.177, 16.495], [2.154, 4.567, 19.42], [2.587, 8.78, 13.832], [0.531, 7.215, 16.859], [5.476, 3.471, 17.406], [2.342, 6.477, 16.343], [2.801, 4.229, 21.494], [2.851, 5.981, 23.448], [2.848, 2.484, 23.456], [9.467, 5.975, 21.981], [1.684, 2.586, 19.46], [0.116, 4.285, 17.814], [6.425, 5.989, 18.83], [9.463, 9.478, 21.985], [6.799, 0.721, 23.085], [6.749, 9.304, 19.74], [5.657, 5.974, 23.504], [4.218, 5.978, 21.976], [9.089, 6.086, 19.889], [0.079, 4.226, 21.696], [2.71, 4.676, 17.504], [2.072, 8.648, 15.672], [1.555, 4.228, 23.082], [4.213, 9.478, 21.983], [5.652, 9.474, 23.511], [2.8, 0.735, 21.501], [2.759, 1.778, 17.19], [8.611, 2.847, 17.587], [0.211, 9.619, 16.752], [5.507, 10.064, 14.815], [7.646, 0.527, 17.849], [5.824, 6.93, 16.612], [4.513, 9.149, 12.365], [4.746, 2.729, 11.304], [6.571, 9.045, 16.117], [8.368, 5.566, 16.602], [9.708, 1.723, 14.989], [0.933, 3.993, 13.653], [3.866, 2.988, 14.915], [4.186, 4.945, 13.737], [1.144, 2.308, 14.625], [6.409, 1.053, 15.644]]}, "structure_after_r2SCAN": {"cell_angstrom": [10.5, 10.5, 29.0], "elements": "O O Si O O Si O O O O Si Si O Si O O Si Si Si O Si O O O Si Si O O O O Si Si O O O O Si O O O O O Si O Si Si O Si O O O O Si O O O O O O O O Si O Si Si Si O O Si O O O O O Hf O O O O O O Hf Hf Hf Hf O Hf Hf O O O O O O O Hf O Hf O O O O O O Hf O Hf Hf O O Hf O Hf O O O O O Hf Hf Hf O O Hf O O O Hf O O O Hf Hf O O Hf O O O O Hf Hf O O O La La Li O La O Li O O Li Li O La O O", "tags": "1001110011011110011100101001010001101000000101000011000101100111111101012112212121111221111122222121122112221122212211111111222211122122121122221111111111111111", "positions_angstrom": [[9.473, 6.565, 11.652], [4.109, 6.675, 7.616], [1.584, 4.051, 8.139], [9.104, 9.182, 12.25], [7.369, 5.16, 11.312], [1.927, 3.006, 10.815], [2.352, 7.379, 5.862], [8.678, 5.124, 7.756], [3.165, 2.122, 10.183], [8.73, 1.286, 11.597], [1.629, 8.667, 6.583], [8.675, 5.301, 12.245], [0.686, 7.804, 13.152], [1.841, 8.715, 9.781], [6.694, 10.367, 12.325], [1.655, 8.47, 8.209], [7.398, 9.168, 8.672], [6.962, 10.081, 16.41], [8.133, 10.266, 11.575], [8.147, 3.104, 15.153], [3.836, 0.393, 6.441], [2.869, 3.189, 7.671], [5.433, 6.91, 11.167], [0.127, 3.354, 7.975], [4.084, 7.647, 11.621], [7.943, 5.652, 6.392], [7.91, 9.407, 5.572], [0.474, 8.396, 10.546], [6.96, 10.434, 7.752], [3.107, 7.864, 10.351], [5.672, 6.67, 8.035], [6.789, 10.482, 6.131], [5.194, 10.15, 5.891], [2.279, 10.266, 9.905], [4.414, 1.28, 12.65], [5.534, 3.272, 6.797], [10.204, 7.998, 11.933], [0.074, 8.82, 6.095], [6.182, 8.06, 8.731], [6.534, 6.389, 6.704], [7.602, 4.289, 5.52], [2.514, 9.981, 6.189], [3.943, 3.288, 6.441], [4.928, 0.223, 10.348], [9.007, 8.393, 6.298], [5.124, 0.036, 11.959], [3.984, 0.674, 8.046], [2.973, 6.073, 6.61], [8.116, 2.613, 7.422], [3.692, 1.853, 5.687], [0.523, 2.18, 10.759], [1.775, 4.251, 9.77], [9.042, 3.619, 8.27], [3.614, 4.779, 5.787], [7.008, 1.477, 5.486], [3.316, 6.984, 12.859], [8.846, 6.849, 5.745], [2.258, 3.233, 12.381], [8.764, 3.255, 9.804], [8.65, 8.45, 7.896], [5.913, 5.393, 9.004], [3.556, 0.665, 9.582], [9.53, 3.86, 12.16], [9.504, 2.612, 11.09], [7.705, 4.647, 15.064], [5.89, 5.399, 10.686], [8.458, 5.457, 13.834], [4.899, 4.362, 11.374], [7.038, 2.917, 6.256], [7.849, 9.744, 10.077], [1.665, 5.462, 7.361], [6.117, 4.959, 14.807], [-0.256, 5.625, 23.595], [7.968, 7.466, 18.08], [4.98, 3.723, 19.342], [7.384, 7.366, 21.586], [4.664, 0.37, 21.781], [8.405, 10.074, 15.693], [7.429, 2.114, 23.54], [1.003, 4.692, 15.377], [-0.261, 2.125, 23.6], [4.189, 1.552, 16.497], [1.902, 7.754, 19.343], [2.457, 1.379, 13.736], [9.405, 5.928, 18.171], [-0.263, 9.127, 23.601], [6.136, 3.865, 23.168], [6.887, 7.073, 19.626], [9.913, 1.522, 16.872], [3.203, 9.191, 20.025], [1.015, 9.544, 18.765], [0.671, 5.961, 19.599], [7.384, 3.863, 21.582], [7.429, 9.111, 23.546], [4.664, 3.87, 21.778], [0.886, 7.376, 23.172], [-0.586, 0.373, 21.784], [2.33, 0.651, 19.197], [2.134, 7.382, 21.585], [6.497, 2.305, 19.527], [3.326, -0.066, 14.927], [7.384, 0.362, 21.588], [4.664, 7.374, 21.78], [3.679, 2.198, 19.984], [5.859, 0.31, 19.516], [-0.588, 7.375, 21.785], [3.548, 2.121, 22.067], [6.135, 7.366, 23.17], [3.65, 6.133, 15.429], [3.428, 5.11, 19.958], [0.884, 0.375, 23.175], [7.434, 5.61, 23.541], [8.8, 2.12, 22.069], [4.329, 0.387, 18.261], [4.988, 2.119, 23.595], [2.18, 9.127, 23.545], [3.031, 7.091, 17.939], [1.715, 10.267, 12.87], [0.894, 2.937, 16.605], [1.596, 4.182, 19.542], [2.359, 8.676, 13.831], [0.275, 7.161, 17.414], [4.97, 3.158, 17.453], [1.915, 6.194, 16.426], [2.135, 3.873, 21.582], [2.185, 5.625, 23.536], [2.182, 2.128, 23.543], [8.802, 5.619, 22.068], [1.073, 2.206, 19.456], [-0.502, 3.995, 17.894], [5.835, 5.56, 18.87], [8.798, 9.122, 22.072], [6.133, 0.365, 23.172], [6.178, 8.916, 19.834], [4.991, 5.619, 23.592], [3.552, 5.622, 22.063], [8.495, 5.768, 19.968], [-0.586, 3.87, 21.784], [2.166, 4.327, 17.625], [1.664, 8.192, 15.571], [0.889, 3.873, 23.17], [3.547, 9.123, 22.07], [4.986, 9.118, 23.598], [2.135, 0.379, 21.588], [2.228, 1.398, 17.208], [8.013, 2.576, 17.514], [-0.035, 9.55, 16.671], [5.085, 9.818, 14.878], [7.19, 0.142, 17.965], [5.586, 6.532, 16.636], [4.422, 9.103, 12.372], [4.686, 2.595, 11.272], [6.081, 8.738, 16.126], [7.984, 5.291, 16.555], [9.278, 1.53, 14.948], [0.484, 3.793, 13.797], [3.504, 2.708, 14.981], [4.013, 4.65, 13.739], [0.782, 2.042, 14.649], [5.958, 0.765, 15.811]]}, "run_times": ["melt and quench of 2 cells with the learned potential PET-MAD, 64 runs (160 atoms): 3,018 to 5,734 s each on 4 vCPUs (AMD EPYC, Intel Xeon).", "r²SCAN relaxation, 128 runs (160 atoms): 147 to 932 s each on 16 vCPUs (AMD EPYC, Intel Xeon).", "HSE06 single point, 4 runs (160 atoms): 391 to 880 s each on 16 vCPUs (AMD EPYC, Intel Xeon)."]}